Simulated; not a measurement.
{"material": "amorphous Si₅₁Al₄₉ oxynitride with 12% N", "family": "silicate glasses and oxynitrides", "design": {"base": "Si", "second": "Al", "second_percent": 49, "third": null, "third_percent": 0, "fourth": null, "fourth_percent": 0, "nitrogen": 12}, "nominal_atomic_percent": {"Al": 18.45, "N": 7.48, "O": 54.86, "Si": 19.2}, "method": "One cell of this glass, which learned potentials quenched from the melt and DFT then relaxed. One cell's values scatter about the glass's. Springs kept the hot anions from pairing. So fast a quench leaves more disorder than a real glass has, and the composition may really crystallise or unmix. VASP then calculated the cells in r²SCAN+rVV10 at one k-point, without spin. A learned potential proposes how the ions follow a strain or a field, and directions in which it slides are pinned. That can leave one cell's modulus a fifth too high. The moduli are Voigt's averages, an upper bound. Neighbours are counted within 1.32 times the cation's usual distance to its three nearest anions, and their means are over the cations. The mean bond length averages each kind of bond's median. The formation energy is from the elements' crystals and molecules, with no correction. The electrons' responses are plain r²SCAN's. The spectrum is of independent electrons on a finer mesh, with the empty bands raised by HSE06's shift. Tauc's line is fitted where α is 30,000 to 200,000 per cm, and no gap is given where it ends well below the cells' lowest transitions. The index is at 633 nm, from ε∞ in a finite field, with that spectrum's dispersion.", "check_against_measurements": {"summary": "Against measurements on dense films and bulk glasses of oxides and oxynitrides, this method's mean error, and its root-mean-square error in a change, were: density 1% low and 5% (45 cases); Young's modulus 18% low and 21% (29 cases); index 1% high and 3% (34 cases); dielectric constant κ 3% low and 37% (76 cases); Tauc gap 13% low and 23% (31 cases, and 1 with no value). Over amorphous materials of all sorts, they were 1% high and 2% for 50 bond lengths, and 1% high and 13% for 53 coordination numbers. No formation energy or thermal conductivity was compared.", "properties": {"density": {"bar": "met", "least_change_taken_as_resolved": "12%"}, "Young's modulus": {"bar": "missed, with an error in a change of 21% (23% among films), against a bar of 11% and 64% for predicting no change", "least_change_taken_as_resolved": "26%"}, "refractive index": {"bar": "missed, with an error in a change of 4.1% among films, against a bar of 3.5% and 19% for predicting no change", "least_change_taken_as_resolved": "7%"}, "dielectric constant κ": {"bar": "missed, with an error in a change of 37% (45% among films), against a bar of 15% and 90% for predicting no change", "least_change_taken_as_resolved": "45%"}, "Tauc gap": {"bar": "missed, with an error in a change of 23%, against a bar of 9% and 39% for predicting no change", "least_change_taken_as_resolved": "26%"}, "mean bond length": {"bar": "missed, with an error in a change of 2.7% among films, against a bar of 2% and 22% for predicting no change", "least_change_taken_as_resolved": "4%"}, "mean coordination number": {"bar": "missed, with an error in a change of 13% (15% among films), against a bar of 10% and 69% for predicting no change", "least_change_taken_as_resolved": "17%"}}}, "atoms_in_the_cell": {"Al": 18, "N": 8, "O": 55, "Si": 20}, "density_g_per_cm3": 2.687, "youngs_modulus_gpa": 117.32, "mean_coordination": 4.132, "mean_bond_length_angstrom": 1.723, "formation_energy_ev_per_atom": -2.759, "static_dielectric_constant": 6.265, "refractive_index": 1.622, "tauc_gap_ev": 5.906, "bulk_modulus_gpa": 77.323, "shear_modulus_gpa": 47.036, "electronic_dielectric_constant": 2.591, "hse06_gap_between_levels_at_gamma_ev": 5.253, "failures": [], "structure_from_the_learned_potential": {"cubic_cell_side_angstrom": 10.803, "positions_angstrom": {"Al": [[8.328, 5.412, 2.719], [4.306, 8.782, 2.783], [1.926, 3.374, 0.347], [8.3, 1.037, 9.785], [5.455, 0.239, 2.313], [10.034, 6.123, 6.683], [2.685, 10.656, 8.236], [6.074, 7.081, 4.187], [2.637, 0.07, 4.261], [2.081, 5.623, 7.742], [6.903, 3.013, 8.068], [1.568, 8.052, 3.607], [6.983, 7.314, 1.696], [2.929, 2.53, 6.495], [1.749, 8.504, 0.785], [9.187, 1.337, 6.774], [3.025, 5.114, 2.435], [10.388, 4.374, 4.193]], "N": [[3.723, 0.102, 9.753], [0.591, 3.326, 9.776], [2.73, 6.73, 6.379], [9.802, 9.087, 9.373], [8.364, 1.576, 5.067], [10.047, 0.858, 10.133], [3.57, 4.814, 4.158], [7.42, 7.771, 10.762]], "O": [[0.484, 2.965, 3.807], [0.595, 2.321, 1.235], [4.958, 1.442, 1.23], [3.731, 6.17, 1.168], [6.877, 7.365, 8.039], [7.049, 7.788, 5.415], [1.129, 9.979, 0.276], [7.383, 4.238, 9.233], [1.438, 0.554, 3.089], [3.56, 2.83, 10.316], [2.596, 8.66, 2.319], [2.552, 1.218, 5.499], [7.141, 3.475, 6.442], [6.111, 3.321, 4.147], [4.419, 3.341, 6.235], [6.026, 8.318, 2.8], [9.705, 10.468, 6.898], [0.239, 5.363, 7.978], [0.059, 5.552, 5.314], [2.725, 5.866, 9.354], [8.618, 2.684, 0.053], [10.326, 2.702, 7.207], [0.74, 8.285, 7.155], [7.01, 0.67, 2.852], [8.041, 1.618, 8.16], [8.357, 5.702, 6.561], [5.431, 8.955, 9.39], [2.088, 9.091, 4.948], [5.362, 5.719, 5.486], [9.254, 7.851, 6.983], [6.599, 5.922, 2.898], [6.008, 3.721, 0.601], [8.161, 5.081, 0.989], [7.552, 10.416, 10.336], [10.777, 8.382, 3.251], [9.238, 9.316, 1.231], [1.701, 6.346, 3.108], [1.51, 4.791, 1.293], [0.602, 7.186, 0.82], [1.007, 10.466, 8.498], [5.585, 2.155, 8.874], [3.105, 1.595, 7.98], [3.22, 9.358, 7.25], [9.633, 1.186, 2.704], [3.44, 3.499, 1.75], [8.727, 9.81, 3.819], [1.955, 3.83, 7.358], [4.24, 10.442, 3.532], [8.561, 4.154, 4.087], [4.841, 9.666, 1.182], [8.524, 7.327, 2.638], [10.166, 5.319, 2.629], [3.234, 8.235, 10.497], [4.209, 7.515, 4.193], [5.23, 6.443, 9.892]], "Si": [[8.402, 0.598, 3.646], [10.144, 9.122, 7.649], [10.341, 2.354, 10.699], [0.622, 6.004, 1.879], [0.359, 1.693, 2.833], [0.435, 3.654, 8.106], [0.151, 10.307, 9.867], [4.387, 9.562, 10.43], [4.655, 2.922, 0.87], [7.722, 7.16, 6.706], [7.554, 3.081, 4.955], [6.308, 7.599, 9.502], [2.227, 8.395, 6.474], [7.513, 4.024, 10.803], [4.141, 1.646, 9.252], [3.711, 6.568, 10.413], [3.756, 6.226, 5.121], [8.5, 9.106, 10.582], [9.328, 8.753, 2.754], [4.945, 4.123, 4.945]]}}, "structure_relaxed_by_dft": {"cubic_cell_side_angstrom": 10.802, "positions_angstrom": {"Al": [[8.327, 5.407, 2.729], [4.308, 8.779, 2.781], [1.929, 3.386, 0.352], [8.299, 1.041, 9.786], [5.456, 0.236, 2.306], [10.04, 6.133, 6.687], [2.687, 10.661, 8.228], [6.07, 7.078, 4.188], [2.639, 0.065, 4.265], [2.078, 5.627, 7.733], [6.905, 3.015, 8.071], [1.571, 8.058, 3.6], [6.987, 7.304, 1.696], [2.921, 2.527, 6.499], [1.752, 8.507, 0.778], [9.183, 1.34, 6.777], [3.017, 5.116, 2.434], [10.392, 4.376, 4.198]], "N": [[3.715, 0.102, 9.753], [0.598, 3.334, 9.778], [2.731, 6.73, 6.37], [9.799, 9.09, 9.37], [8.357, 1.572, 5.075], [10.052, 0.867, 10.124], [3.578, 4.812, 4.147], [7.427, 7.762, 10.766]], "O": [[0.484, 2.966, 3.804], [0.6, 2.319, 1.237], [4.955, 1.442, 1.226], [3.73, 6.166, 1.165], [6.893, 7.369, 8.046], [7.045, 7.787, 5.414], [1.125, 9.983, 0.282], [7.383, 4.244, 9.233], [1.447, 0.549, 3.087], [3.558, 2.834, 10.313], [2.603, 8.652, 2.309], [2.542, 1.201, 5.516], [7.129, 3.481, 6.444], [6.112, 3.314, 4.142], [4.411, 3.333, 6.231], [6.023, 8.309, 2.795], [9.718, 10.476, 6.892], [0.235, 5.369, 7.982], [0.068, 5.555, 5.32], [2.723, 5.862, 9.346], [8.62, 2.687, 0.054], [10.32, 2.705, 7.206], [0.741, 8.277, 7.146], [7.011, 0.669, 2.848], [8.042, 1.622, 8.159], [8.363, 5.701, 6.56], [5.432, 8.945, 9.389], [2.097, 9.092, 4.943], [5.362, 5.72, 5.488], [9.257, 7.853, 6.977], [6.602, 5.916, 2.91], [6.007, 3.722, 0.603], [8.155, 5.089, 0.995], [7.549, 10.42, 10.341], [10.778, 8.386, 3.253], [9.234, 9.322, 1.236], [1.704, 6.349, 3.114], [1.502, 4.797, 1.295], [0.605, 7.192, 0.818], [1.01, 10.449, 8.496], [5.588, 2.159, 8.881], [3.103, 1.6, 7.985], [3.223, 9.357, 7.253], [9.634, 1.179, 2.707], [3.429, 3.505, 1.744], [8.725, 9.807, 3.828], [1.95, 3.833, 7.348], [4.238, 10.443, 3.526], [8.563, 4.153, 4.094], [4.845, 9.666, 1.177], [8.525, 7.323, 2.643], [10.163, 5.323, 2.641], [3.232, 8.231, 10.489], [4.205, 7.516, 4.189], [5.231, 6.437, 9.889]], "Si": [[8.402, 0.598, 3.653], [10.15, 9.125, 7.647], [10.349, 2.36, 10.696], [0.617, 6.011, 1.884], [0.364, 1.69, 2.83], [0.432, 3.657, 8.108], [0.15, 10.308, 9.868], [4.386, 9.561, 10.423], [4.651, 2.926, 0.871], [7.724, 7.163, 6.703], [7.553, 3.079, 4.959], [6.315, 7.592, 9.507], [2.234, 8.392, 6.472], [7.514, 4.027, 0.004], [4.142, 1.644, 9.256], [3.71, 6.563, 10.408], [3.753, 6.222, 5.113], [8.497, 9.104, 10.585], [9.326, 8.754, 2.757], [4.946, 4.12, 4.945]]}}, "run_times": ["melt and quench on the learned potential PET-MAD-S 1.6, 6 runs (98 to 101 atoms): 3,196 to 4,171 s each on 4 vCPUs (Intel Xeon).", "r²SCAN+rVV10 relaxation in VASP, 6 runs (98 to 101 atoms): 243 to 349 s each on 16 vCPUs (AMD EPYC, Intel Xeon).", "r²SCAN response to a field in VASP, 4 runs (98 to 101 atoms): 453 to 947 s each on 16 vCPUs (AMD EPYC, Intel Xeon).", "r²SCAN+rVV10 force constants in VASP, 4 runs (98 to 101 atoms): 341 to 518 s each on 16 vCPUs (AMD EPYC, Intel Xeon).", "r²SCAN+rVV10 elastic constants in VASP, 6 runs (98 to 101 atoms): 494 to 1,054 s each on 16 vCPUs (AMD EPYC, Intel Xeon).", "HSE06 levels in VASP, 4 runs (98 to 101 atoms): 88 to 129 s each on 16 vCPUs (AMD EPYC, Intel Xeon).", "r²SCAN optical spectrum in VASP, 4 runs (98 to 101 atoms): 319 to 586 s each on 16 vCPUs (AMD EPYC, Intel Xeon)."]}